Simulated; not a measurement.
{"formula": "C16H16N2O2S", "space_group": "P-1", "property": "refractive index and optical absorption", "method": {"name": "r²SCAN+rVV10 by independent particles, moved to HSE06's gap, without excitons, local fields, phonons or spin–orbit coupling", "program": "dft", "known_error": "In our tests on three crystals of molecules or rare-gas atoms the refractive index was 6 to 9% too high, partly because their relaxed cells are denser than the measured ones."}, "notes": ["Local fields, which are strong in a molecule or a molecular ion, would lower the index most along its bonds, and can halve the birefringence, though they hardly changed a carbonate's.", "The onsets rest on HSE06's gap, which is too narrow in such crystals, and leave out excitons, which lower a real edge and so take back much of that error, or reverse it. In our two tests, that gap lay 0.3 and 0.4 eV above the measured edge of absorption.", "Coordinates of k are in the reciprocal axes of the conventional cell.", "The remaining notes are on the crystal's structure and ground state.", "In a crystal of molecules, the gap in r²SCAN+rVV10 was typically 35 to 45% narrower than by G₀W₀ in our tests."], "structure": {"cell": {"a": 6.082, "b": 10.015, "c": 11.504, "alpha": 94.21, "beta": 93.44, "gamma": 94.38}, "sites": [["C", "2i", -0.0015, 0.1462, 0.095], ["C", "2i", 0.0032, 0.1344, 0.6923], ["C", "2i", 0.0222, 0.2807, 0.28], ["C", "2i", 0.0653, 0.3859, 0.8103], ["C", "2i", 0.0886, 0.8186, 0.7985], ["C", "2i", 0.119, 0.6974, 0.167], ["C", "2i", 0.1494, 0.8256, 0.2282], ["C", "2i", 0.1849, 0.2193, 0.6714], ["C", "2i", 0.2006, 0.2066, 0.0687], ["C", "2i", 0.2156, 0.3461, 0.7307], ["C", "2i", 0.2236, 0.3413, 0.2511], ["C", "2i", 0.2451, 0.4855, 0.425], ["C", "2i", 0.2744, 0.6464, 0.081], ["C", "2i", 0.3153, 0.3033, 0.1466], ["C", "2i", 0.3421, 0.9192, 0.2084], ["C", "2i", 0.3929, 0.9067, 0.6815], ["H", "2i", 0.0183, 0.9651, 0.3531], ["H", "2i", 0.0488, 0.6916, 0.6391], ["H", "2i", 0.0957, 0.9262, 0.9669], ["H", "2i", 0.0888, 0.4856, 0.8551], ["H", "2i", 0.0844, 0.5234, 0.4048], ["H", "2i", 0.227, 0.4044, 0.4834], ["H", "2i", 0.2407, 0.5382, 0.0626], ["H", "2i", 0.2535, 0.6948, -0.0005], ["H", "2i", 0.2704, 0.1775, -0.013], ["H", "2i", 0.2998, 0.1872, 0.6084], ["H", "2i", 0.3556, 0.4147, 0.7149], ["H", "2i", 0.3571, 0.5672, 0.4665], ["H", "2i", 0.364, 0.9478, 0.8502], ["H", "2i", 0.362, 0.9821, 0.3837], ["H", "2i", 0.4471, 0.6679, 0.1126], ["H", "2i", 0.4736, 0.3513, 0.1278], ["O", "2i", 0.3405, 0.4406, 0.3206], ["O", "2i", 0.4268, 0.9226, 0.1141], ["N", "2i", 0.2907, 0.8884, 0.7796], ["N", "2i", 0.4209, 0.003, 0.3053], ["S", "2i", 0.3172, 0.837, 0.5467]], "relaxed_in": "r²SCAN+rVV10", "starting_structure": "a measured one from the Crystallography Open Database"}, "values": {"refractive_index_at_long_wavelengths": 1.85, "electronic_permittivity": 3.42, "refractive_index_at_589_nm": 1.93, "refractive_index_at_589_nm_by_polarisation": {"at 43° from b": 1.59, "at 44° from c": 2.04, "at 38° from a": 2.12}, "birefringence_at_long_wavelengths": 0.44, "birefringence_at_589_nm": 0.531, "abbe_number": 13, "onset_of_direct_absorption_at_1_per_μm_eV": 3.36, "onset_above_band_gap_eV": 0.16, "onset_of_direct_absorption_at_10_per_μm_eV": 3.37, "direct_absorption_at_589_nm_per_μm": 0, "efficiency_of_an_ideal_solar_cell_0.5_μm_thick_by_direct_absorption_percent": 1.8}, "ground_state": {"method": "r²SCAN+rVV10", "program": "dft", "energy_above_hull_meV_per_atom": 184, "magnetic_order": "none"}, "notes_on_the_results": {"notes": ["Every transition is moved up by 0.73 eV, which makes the least direct gap 3.36 eV, as in HSE06. The band gap in HSE06 is 3.20 eV, and without phonons nothing is absorbed between the two.", "The transition across r²SCAN+rVV10's least direct gap, at the zone-boundary point k = (0, 0.5, 0), is forbidden or nearly so: its Kane energy 2|p|²/m is under 0.01 eV. The first transition at that point whose mean Kane energy is 1 eV or more lies 1.03 eV higher. But absorption is strong just above that gap, so the transition across the least direct gap doesn't describe the edge.", "The polarisations' onsets lie close together: their spread, from where one reaches 1 per μm to where all do, is 0.05 eV.", "Up to 10 eV, the mean ε₂, smoothed by 0.1 eV, has 5 peaks, of which the lowest in energy and the most prominent are 1.7 at 3.4 eV, 4.6 at 4.6 eV, 2.9 at 5.4 eV and 3.4 at 6.0 eV.", "Sunlight (AM1.5G) offers 1.1 mA/cm² above the band gap of 3.20 eV, of which a film 500 nm thick on a mirror, with no reflection at its front, absorbs 0.7 by direct transitions. With only the radiative loss of a perfect absorber with that gap, a film's efficiency would be 1.8%.", "The remaining notes are on the crystal's structure and ground state.", "Its volume ends 6% smaller than in the measured structure from which it began. The calculation leaves out thermal and zero-point expansion."]}, "run_times": {"this_property": ["HSE06 single point with band energies (74 atoms, 16 k-points, bands at 5 k-points): 67 s on 32 vCPUs (Intel Xeon).", "r²SCAN+rVV10 single point with independent-particle optics (74 atoms, 32 k-points, 281 bands, k·p interpolation between the k-points): 1.9 min on 16 vCPUs (Intel Xeon).", "r²SCAN+rVV10 single point with independent-particle optics (74 atoms, 32 k-points, 1 k-point for the optics, 102 empty bands): 67 s on 16 vCPUs (Intel Xeon).", "Together these used 85 vCPU-minutes."]}}